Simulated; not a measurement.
{"molecule": "WCl5(NCO)", "what": "How pentachloro(isocyanato)tungsten ionises, takes up an electron and breaks into ions, in the gas", "formula": "CCl5NOW", "ligands": {"NCO": "isocyanato"}, "about": "Each species is calculated as one molecule in vacuum, in its lowest form found. Molecules are chosen to fill series, and some have never been made.", "series": ["The ions of WCl5X, in the gas", "Ions by the loss of Cl from WCl5X, in the gas", "Ions by the loss of X from WCl5X, in the gas"], "method": {"program": "PySCF 2.15.1, with density fitting. Our own code converges most of its orbitals, by direct minimisation, moves the atoms, and does some of its sums in a faster order.", "structures": "Relaxed in ωB97X-D3(BJ) and def2-TZVP (def2-SVP on C and H past 12 atoms), with core potentials beyond Kr, and with diffuse s and p functions for an anion. Differences of its forces gave the harmonic vibrations. Hirshfeld's charges and spins rest on spherical, spin-restricted Hartree–Fock atoms in their ground configurations, with fractional fillings.", "search": "A neutral's shapes, conformers and spins were searched with the learned potential OrbMol-v2, and then with DFT. Each ion was relaxed in its likely spins, first in def2-SVP, from the neutral's structure, from forms that the potential proposed and, with up to 8 atoms, from stretched and bent ones. It's the lowest form that any start reached, even if its bonds changed. Other isomers weren't searched for, and may lie lower.", "energies": "Differences of single points on those structures, with all electrons and scalar relativity (X2C), in x2c-TZVPPall with diffuse s, p and d functions (on H, x2c-TZVPall with a diffuse s). Each electronic state is the lowest found in ωB97X-D3(BJ), and the other methods start from it. Open shells are unrestricted, and so is a singlet where that was found to lower it. The main method is ωB97M-V, whose VV10 term is added after convergence, and B2GP-PLYP is a double hybrid. Each species has the spin that is lowest in ωB97M-V, unless all three other functionals put another lower. PBE0, and r²SCAN more so, tend to spread a hole or an extra electron too widely, which makes such ions too stable. An anion counts only if it holds its electron, in ωB97M-V and at its own structure, since the energy of one that doesn't depends on the basis.", "shared_terms": "Every method's value includes the same spin–orbit shift, from two-component X2C with Boettger's screening, in a split-valence basis, with 30% exact and 70% non-collinear Slater exchange, whose spin part is scaled where a transition metal's spin would otherwise change. In tests that scaling itself lowered a state by up to 0.14 eV (2% of an ionisation energy), and which states had it isn't recorded. The shift can also miss much of a degenerate level's lowering, which matters most in small radicals of heavy metals. Adiabatic values and thresholds are for 0 K, with the same unscaled zero-point energies. Vertical ones have none. An affinity is positive where the anion lies below the neutral.", "neutrals_whose_search_was_refined_in_PBE0-D3(BJ)_in_dft": ["WCl5(NCO)", "WCl5", "NCO"]}, "checks_against_measurements": ["On 24 measured vertical ionisation energies of transition metals' compounds (d⁰ and d¹⁰ halides and oxides, metallocenes and two carbonyls), ωB97M-V is off by a mean of 0.22 eV (2.3%), which passes the limit of 5% that was set beforehand, as do its trends. It had no case like this one, so this counts as unchecked.", "On 23 measured adiabatic ionisation energies of transition metals' compounds (small oxides, carbonyls, Cp compounds and three monofluorides), ωB97M-V is off by a mean of 0.22 eV (2.9%), which passes the limit of 5% that was set beforehand, as do its trends. It had no case like this one, so this counts as unchecked.", "On 36 measured adiabatic electron affinities of transition metals' compounds (mostly oxides and carbonyls, with only two halides), ωB97M-V is off by a mean of 0.20 eV (9.8%), which passes the limit of 12% that was set beforehand, as do its trends. It had no case like this one, so this counts as unchecked.", "On 14 measured vertical detachment energies (two thirds of them of metal halides' closed-shell anions), ωB97M-V is off by a mean of 0.13 eV (2.7%), but that is too few to judge. It gave no value for 1 more. Its mean signed error is -2.0%, and its largest is 0.22 eV. Its differences between related molecules are 17% off, and 5 of the 5 that are clearly not zero have the right sign. The other methods' mean errors are PBE0-D3(BJ) 11.1% on 14, r²SCAN-D4 15.0% on 14, B2GP-PLYP-D3(BJ) 5.4% on 14, CCSD(T) 1.2% on 14.", "On 16 measured thresholds of dissociative ionisation (of halomethanes, three hydrides and three carbonyls), ωB97M-V is off by a mean of 0.25 eV (2.1%), which passes the limit of 3% that was set beforehand, as do its trends. It had no case like this one, so this counts as unchecked.", "Vertical affinities and the other thresholds have no check of their own."], "check_of_the_search": "120 of these molecules, of up to 25 atoms, were drawn at random and calculated again from other starts, with twice the search. Of 63 main-group ones, 59 kept their ionisation energies and adiabatic affinity within 0.05 eV (about 0.5% of an ionisation energy), and in 1 a value changed by over 0.2 eV or only one search found the ion. Of 57 with a transition metal, 54 kept their ionisation energies and adiabatic affinity within 0.05 eV (about 0.5% of an ionisation energy), and in none a value changed by over 0.2 eV or only one search found the ion.", "check_in_a_second_code": "Psi4 1.11 repeated ωB97M-V's single points for 56 small molecules drawn at random, from its own first guess and with no search for the electronic state. Of 99 adiabatic ionisation energies and affinities, 88 agree within 0.02 eV (about 0.2% of an ionisation energy, or 1% of an affinity), and 9 differ by over 0.1 eV. In 8 of those Psi4's total energies are the higher, as they would be if it stopped in a higher state. The median difference is 0.3 meV. ", "doubts": ["Some of these results are doubtful; see the notes after them."], "ionisation": {"vertical_ionisation_energy": {"eV": {"ωB97M-V": 11.13, "PBE0-D3(BJ)": 10.66, "r²SCAN-D4": 10.31, "B2GP-PLYP-D3(BJ)": 10.94}, "agreement": "They agree on its sign, and span 0.82 eV (7% of ωB97M-V's).", "of_which_eV": {"spin–orbit": -0.02}}, "adiabatic_ionisation_energy": {"eV": {"ωB97M-V": 9.99, "PBE0-D3(BJ)": 9.91, "r²SCAN-D4": 9.91, "B2GP-PLYP-D3(BJ)": 9.95}, "agreement": "They agree on its sign, and span 0.08 eV (1% of ωB97M-V's).", "of_which_eV": {"zero-point": 0.01, "spin–orbit": -0.01}}, "the_ion's_relaxation_from_the_neutral's_structure_in_ωB97M-V_eV": -1.16, "the_orbital_that_is_emptied_in_ωB97M-V": {"percent_on": {"Cl 3p": 100}, "rms_radius_Å": 2.3, "without_that_electron_it_is_a": "doublet"}}, "attachment": {"vertical_electron_affinity": {"eV": {"ωB97M-V": 4.17, "PBE0-D3(BJ)": 3.8, "r²SCAN-D4": 3.51, "B2GP-PLYP-D3(BJ)": 3.68}, "agreement": "They agree on its sign, and span 0.66 eV (16% of ωB97M-V's).", "of_which_eV": {"spin–orbit": 0.13}}, "adiabatic_electron_affinity": {"eV": {"ωB97M-V": 4.4, "PBE0-D3(BJ)": 4.01, "r²SCAN-D4": 3.77, "B2GP-PLYP-D3(BJ)": 3.92}, "agreement": "They agree on its sign, and span 0.63 eV (14% of ωB97M-V's).", "of_which_eV": {"zero-point": 0.02, "spin–orbit": 0.12}}, "anion's_vertical_detachment_energy": {"eV": {"ωB97M-V": 4.58, "PBE0-D3(BJ)": 4.17, "r²SCAN-D4": 3.85, "B2GP-PLYP-D3(BJ)": 4.01}, "agreement": "They agree on its sign, and span 0.73 eV (16% of ωB97M-V's).", "of_which_eV": {"spin–orbit": 0.13}}, "the_ion's_relaxation_from_the_neutral's_structure_in_ωB97M-V_eV": -0.23, "the_extra_electron's_orbital_in_the_relaxed_anion_in_ωB97M-V": {"percent_on": {"W 5d": 62, "Cl 3p": 34}, "rms_radius_Å": 1.8, "without_that_electron_it_is_a": "singlet"}}, "breaking": {"a_threshold_is": "The least energy that an electron has to bring, for two parts at rest in their lowest forms. An ion can appear later than that, since no barrier or rate of breaking is calculated, and attachment happens only at the molecule's resonances, which aren't calculated either. A negative threshold means that the step gives out energy. To break a bond into neutrals or an ion pair, an electron usually has to excite the molecule first, which can take several eV more than the energy given. Only the breaks that are listed were calculated, and another, such as one within a ligand or the loss of H2 or HX, may need less.", "breaks": [{"parts": [{"species": "WCl4(NCO)", "name": "tetrachloro(isocyanato)tungsten", "spins": {"WCl4(NCO)": "doublet", "WCl4(NCO)⁺": "singlet", "WCl4(NCO)⁻": "triplet"}, "in_ωB97M-V_eV": {"adiabatic ionisation energy": 8.56, "adiabatic electron affinity": 3.55}}, {"species": "Cl", "name": "chlorine atom", "spins": {"Cl": "doublet", "Cl⁺": "triplet", "Cl⁻": "singlet"}, "in_ωB97M-V_eV": {"adiabatic ionisation energy": 12.99, "adiabatic electron affinity": 3.59}}], "thresholds": [{"bond dissociation energy at 0 K": "WCl5(NCO) → WCl4(NCO) + Cl", "eV": {"ωB97M-V": 1.96, "PBE0-D3(BJ)": 2.29, "r²SCAN-D4": 2.59, "B2GP-PLYP-D3(BJ)": 2.45}, "agreement": "They agree on its sign, and span 0.63 eV (32% of ωB97M-V's).", "of_which_eV": {"zero-point": -0.05, "spin–orbit": -0.14}}, {"dissociative ionisation": "e⁻ + WCl5(NCO) → WCl4(NCO)⁺ + Cl + 2 e⁻", "eV": {"ωB97M-V": 10.52, "PBE0-D3(BJ)": 10.57, "r²SCAN-D4": 10.64, "B2GP-PLYP-D3(BJ)": 10.54}, "agreement": "They agree on its sign, and span 0.12 eV (1% of ωB97M-V's).", "of_which_eV": {"zero-point": -0.02, "spin–orbit": -0.06}, "dissociation_energy_of_WCl5(NCO)⁺_into_these_in_ωB97M-V_eV": 0.53}, {"dissociative ionisation": "e⁻ + WCl5(NCO) → WCl4(NCO) + Cl⁺ + 2 e⁻", "eV": {"ωB97M-V": 14.94, "PBE0-D3(BJ)": 15.27, "r²SCAN-D4": 15.62, "B2GP-PLYP-D3(BJ)": 15.33}, "agreement": "They agree on its sign, and span 0.68 eV (5% of ωB97M-V's).", "of_which_eV": {"zero-point": -0.05, "spin–orbit": -0.12}, "dissociation_energy_of_WCl5(NCO)⁺_into_these_in_ωB97M-V_eV": 4.95}, {"dissociative attachment": "e⁻ + WCl5(NCO) → WCl4(NCO)⁻ + Cl", "eV": {"ωB97M-V": -1.59, "PBE0-D3(BJ)": -1.0, "r²SCAN-D4": -0.52, "B2GP-PLYP-D3(BJ)": -0.82}, "agreement": "They agree on its sign, and span 1.07 eV (67% of ωB97M-V's).", "of_which_eV": {"zero-point": -0.07, "spin–orbit": -0.1}, "dissociation_energy_of_WCl5(NCO)⁻_into_these_in_ωB97M-V_eV": 2.81}, {"dissociative attachment": "e⁻ + WCl5(NCO) → WCl4(NCO) + Cl⁻", "eV": {"ωB97M-V": -1.63, "PBE0-D3(BJ)": -1.23, "r²SCAN-D4": -0.98, "B2GP-PLYP-D3(BJ)": -1.06}, "agreement": "They agree on its sign, and span 0.65 eV (40% of ωB97M-V's).", "of_which_eV": {"zero-point": -0.05, "spin–orbit": -0.1}, "dissociation_energy_of_WCl5(NCO)⁻_into_these_in_ωB97M-V_eV": 2.77}, {"ion pair": "e⁻ + WCl5(NCO) → WCl4(NCO)⁺ + Cl⁻ + e⁻", "eV": {"ωB97M-V": 6.93, "PBE0-D3(BJ)": 7.05, "r²SCAN-D4": 7.07, "B2GP-PLYP-D3(BJ)": 7.03}, "agreement": "They agree on its sign, and span 0.14 eV (2% of ωB97M-V's).", "of_which_eV": {"zero-point": -0.02, "spin–orbit": -0.03}}]}, {"parts": [{"species": "WCl5", "name": "tungsten pentachloride", "spins": {"WCl5": "doublet", "WCl5⁺": "singlet", "WCl5⁻": "triplet"}, "in_ωB97M-V_eV": {"adiabatic ionisation energy": 8.82, "adiabatic electron affinity": 3.58}}, {"species": "NCO", "name": "the neutral radical of the isocyanato ligand", "spins": {"NCO": "doublet", "NCO⁺": "triplet", "NCO⁻": "singlet"}, "in_ωB97M-V_eV": {"adiabatic ionisation energy": 11.67, "adiabatic electron affinity": 3.48}}], "thresholds": [{"bond dissociation energy at 0 K": "WCl5(NCO) → WCl5 + NCO", "eV": {"ωB97M-V": 2.33, "PBE0-D3(BJ)": 2.7, "r²SCAN-D4": 2.9, "B2GP-PLYP-D3(BJ)": 2.98}, "agreement": "They agree on its sign, and span 0.65 eV (28% of ωB97M-V's).", "of_which_eV": {"zero-point": -0.1, "spin–orbit": -0.09}}, {"dissociative ionisation": "e⁻ + WCl5(NCO) → WCl5⁺ + NCO + 2 e⁻", "eV": {"ωB97M-V": 11.15, "PBE0-D3(BJ)": 11.25, "r²SCAN-D4": 11.23, "B2GP-PLYP-D3(BJ)": 11.39}, "agreement": "They agree on its sign, and span 0.24 eV (2% of ωB97M-V's).", "of_which_eV": {"zero-point": -0.08, "spin–orbit": 0.02}, "dissociation_energy_of_WCl5(NCO)⁺_into_these_in_ωB97M-V_eV": 1.16}, {"dissociative ionisation": "e⁻ + WCl5(NCO) → WCl5 + NCO⁺ + 2 e⁻", "eV": {"ωB97M-V": 14.0, "PBE0-D3(BJ)": 14.42, "r²SCAN-D4": 14.63, "B2GP-PLYP-D3(BJ)": 14.69}, "agreement": "They agree on its sign, and span 0.69 eV (5% of ωB97M-V's).", "of_which_eV": {"zero-point": -0.13, "spin–orbit": -0.09}, "dissociation_energy_of_WCl5(NCO)⁺_into_these_in_ωB97M-V_eV": 4.01}, {"dissociative attachment": "e⁻ + WCl5(NCO) → WCl5⁻ + NCO", "eV": {"ωB97M-V": -1.25, "PBE0-D3(BJ)": -0.6, "r²SCAN-D4": -0.22, "B2GP-PLYP-D3(BJ)": -0.29}, "agreement": "They agree on its sign, and span 1.03 eV (82% of ωB97M-V's).", "of_which_eV": {"zero-point": -0.12, "spin–orbit": -0.03}, "dissociation_energy_of_WCl5(NCO)⁻_into_these_in_ωB97M-V_eV": 3.15}, {"dissociative attachment": "e⁻ + WCl5(NCO) → WCl5 + NCO⁻", "eV": {"ωB97M-V": -1.16, "PBE0-D3(BJ)": -0.71, "r²SCAN-D4": -0.45, "B2GP-PLYP-D3(BJ)": -0.62}, "agreement": "They agree on its sign, and span 0.71 eV (61% of ωB97M-V's).", "of_which_eV": {"zero-point": -0.08, "spin–orbit": -0.09}, "dissociation_energy_of_WCl5(NCO)⁻_into_these_in_ωB97M-V_eV": 3.24}, {"ion pair": "e⁻ + WCl5(NCO) → WCl5⁺ + NCO⁻ + e⁻", "eV": {"ωB97M-V": 7.67, "PBE0-D3(BJ)": 7.84, "r²SCAN-D4": 7.88, "B2GP-PLYP-D3(BJ)": 7.79}, "agreement": "They agree on its sign, and span 0.21 eV (3% of ωB97M-V's).", "of_which_eV": {"zero-point": -0.06, "spin–orbit": 0.02}}]}], "notes": ["In ωB97M-V the lowest dissociative ionisation here is e⁻ + WCl5(NCO) → WCl4(NCO)⁺ + Cl + 2 e⁻, at 10.52 eV. It's the lowest in the other methods too.", "In ωB97M-V the lowest dissociative attachment here is e⁻ + WCl5(NCO) → WCl4(NCO) + Cl⁻, at -1.63 eV. It's the lowest in the other methods too."]}, "structures": [{"species": "WCl5(NCO)", "spin": "singlet", "in_ωB97X-D3(BJ)": {"parts": [{"part": "W", "count": 1, "Hirshfeld_charge_e": 0.63}, {"part": "Cl", "count": 5, "distances_Å": {"W–Cl": 2.279}, "Hirshfeld_charge_e": -0.11}, {"part": "NCO", "count": 1, "distances_Å": {"W–N": 1.923}, "Hirshfeld_charge_e": -0.11}], "angles_degrees": {"Cl–W–Cl": [90, 180], "Cl–W–N": [90, 180]}, "zero_point_energy_eV": 0.56, "atoms_Å": "W 0.000 0.000 0.000; Cl -1.365 -0.311 -1.798; Cl -1.391 -1.279 1.280; Cl -1.182 1.865 0.579; Cl 1.186 -1.865 -0.572; Cl 1.398 1.279 -1.274; O 2.580 0.606 3.371; C 1.882 0.440 2.463; N 1.153 0.265 1.517"}}, {"species": "WCl5(NCO)⁺", "spin": "doublet", "⟨S²⟩_in_ωB97M-V": 0.76, "starts_relaxed": {"by the learned potential": 20, "by DFT": 3}, "in_ωB97X-D3(BJ)": {"parts": [{"part": "W", "count": 1, "Hirshfeld_charge_e": 0.65, "Hirshfeld_spin": 0.01}, {"part": "Cl", "count": 2, "distances_Å": {"W–Cl": 2.44}, "Hirshfeld_charge_e": 0.08, "Hirshfeld_spin": 0.5}, {"part": "Cl", "count": 2, "distances_Å": {"W–Cl": 2.195}, "Hirshfeld_charge_e": 0.08, "Hirshfeld_spin": 0.0}, {"part": "Cl", "count": 1, "distances_Å": {"W–Cl": 2.241}, "Hirshfeld_charge_e": 0.0, "Hirshfeld_spin": 0.0}, {"part": "NCO", "count": 1, "distances_Å": {"W–N": 1.882}, "Hirshfeld_charge_e": 0.05, "Hirshfeld_spin": 0.0}], "angles_degrees": {"Cl–W–Cl": [63, 85, 93, 95, 108, 157, 158], "Cl–W–N": [85, 93, 94, 169]}, "zero_point_energy_eV": 0.572, "atoms_Å": "W 0.000 0.000 0.000; Cl 2.432 -0.170 -0.107; Cl -0.188 -1.280 1.773; Cl 1.126 1.193 -1.806; Cl -2.020 0.621 -0.595; Cl -0.003 -1.745 -1.406; O 1.222 3.571 1.865; C 0.788 2.602 1.446; N 0.307 1.559 1.009"}}, {"species": "WCl5(NCO)⁻", "spin": "doublet", "⟨S²⟩_in_ωB97M-V": 0.75, "starts_relaxed": {"by the learned potential": 20, "by DFT": 2}, "in_ωB97X-D3(BJ)": {"parts": [{"part": "W", "count": 1, "Hirshfeld_charge_e": 0.5, "Hirshfeld_spin": 0.77}, {"part": "Cl", "count": 1, "distances_Å": {"W–Cl": 2.304}, "Hirshfeld_charge_e": -0.2, "Hirshfeld_spin": -0.01}, {"part": "Cl", "count": 4, "distances_Å": {"W–Cl": 2.343}, "Hirshfeld_charge_e": -0.25, "Hirshfeld_spin": 0.06}, {"part": "NCO", "count": 1, "distances_Å": {"W–N": 1.97}, "Hirshfeld_charge_e": -0.29, "Hirshfeld_spin": -0.01}], "angles_degrees": {"Cl–W–Cl": [90, 91, 178], "Cl–W–N": [89, 180]}, "zero_point_energy_eV": 0.536, "atoms_Å": "W 0.000 0.000 0.000; Cl -1.372 -0.331 -1.822; Cl -1.409 -1.301 1.346; Cl -1.199 1.920 0.603; Cl 1.242 -1.911 -0.545; Cl 1.452 1.312 -1.289; O 2.635 0.582 3.393; C 1.912 0.432 2.480; N 1.177 0.281 1.554"}}], "notes_on_the_results": {"doubts": ["ωB97M-V lies 0.65 eV outside the other functionals' range for e⁻ + WCl5(NCO) → WCl5⁻ + NCO (and over 0.3 eV for the vertical electron affinity, the adiabatic electron affinity, the anion's vertical detachment energy and 7 more thresholds), so the main value is unsure. In smaller compounds of transition metals where it did so, CCSD(T) usually lay towards the others."]}, "run_times": ["ωB97X-D3(BJ) relaxations of a neutral species, with its vibrations, and its single points in four functionals and with spin–orbit coupling, and its ions at that structure, its Hartree–Fock orbitals and its dipole in small fields, in PySCF, 3 runs (6 to 9 atoms): 1,777 to 3,983 s each on 8 vCPUs (AMD EPYC).", "search over the ions' shapes, conformers and spins, with the learned potential OrbMol-v2, 4 runs (3 to 9 atoms): 12 to 41 s each on 4 vCPUs (AMD EPYC).", "ωB97X-D3(BJ) relaxations of a cation, with its vibrations, and its single points in four functionals and with spin–orbit coupling, in PySCF, 3 runs (6 to 9 atoms): 1,019 to 3,277 s each on 8 vCPUs (AMD EPYC).", "ωB97X-D3(BJ) relaxations of an anion, with its vibrations, and its single points in four functionals and with spin–orbit coupling, in PySCF, 3 runs (6 to 9 atoms): 2,542 to 5,214 s each on 8 vCPUs (AMD EPYC).", "search over shapes, conformers and spins, with the learned potential OrbMol-v2 (8 atoms): 32 s on 4 vCPUs (AMD EPYC).", "ωB97X-D3(BJ) relaxations of a neutral species, with its vibrations, and its single points in four functionals and with spin–orbit coupling, and its ions at that structure, its Hartree–Fock orbitals and its dipole in small fields, in PySCF, 2 runs (1 to 3 atoms): 20 to 92 s each on 4 vCPUs (AMD EPYC).", "ωB97X-D3(BJ) relaxations of a cation, with its vibrations, and its single points in four functionals and with spin–orbit coupling, in PySCF, 2 runs (1 to 3 atoms): 14 to 102 s each on 4 vCPUs (AMD EPYC).", "ωB97X-D3(BJ) relaxations of an anion, with its vibrations, and its single points in four functionals and with spin–orbit coupling, in PySCF, 2 runs (1 to 3 atoms): 13 to 67 s each on 4 vCPUs (AMD EPYC)."]}